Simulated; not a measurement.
{"formula": "La2MnSbO7", "space_group": "Imma", "property": "band gap and magnetic moments under pressure", "method": {"name": "r²SCAN+U (U = 1.7 eV on Mn), from cells of slightly less and more volume with the shape and atoms relaxed, at 0 K", "program": "dft", "known_error": "In our tests of r²SCAN on nine mostly stiff crystals without moments, the gap's dE/d ln V was on average 1.0 eV from the measured one and its dE/dP 7 meV per GPa, though a soft crystal's error per GPa can be many times that, and those tests say nothing of a magnet's slopes."}, "notes": ["The slopes leave out spin–orbit coupling, which can change them.", "The remaining notes are on the crystal's structure and ground state.", "In our tests on oxides, the gap in r²SCAN with a U missed measured ones by 0.5 eV on average, and was about as often too wide as too narrow.", "r²SCAN+U can choose the wrong magnetic order, or give one to a crystal that really has none."], "caution": "Some of these results are doubtful; see the notes after them.", "structure": {"cell": {"a": 7.314, "b": 7.611, "c": 10.661}, "sites": [["La", "4a", 0, 0, 0], ["La", "4c", 0.25, 0.25, 0.25], ["Mn", "4d", 0.25, 0.25, 0.75], ["Sb", "4b", 0, 0, 0.5], ["O", "4e", 0, 0.25, 0.1223], ["O", "4e", 0, 0.25, 0.4304], ["O", "4e", 0, 0.25, 0.822], ["O", "16j", 0.1986, 0.0387, 0.6237]], "relaxed_in": "r²SCAN+U (U = 1.7 eV on Mn)", "starting_structure": "a guess, made by putting other elements into another crystal's structure, and relaxing or resizing it with learned potentials"}, "values": {"gap_slope_with_pressure_meV_per_GPa": 8.9, "gap_slope_with_log_volume_eV": -1.46, "least_direct_gap_slope_with_log_volume_eV": -1.46, "log_moment_slope_with_log_volume": 0.3, "hydrostatic_bulk_modulus_GPa": 164}, "ground_state": {"method": "r²SCAN+U", "program": "dft", "energy_above_hull_meV_per_atom": 28, "band_gap_eV": 0.2, "band_gap_with_spin_orbit_eV": 0.21, "magnetic_order": "ferromagnetic", "kind_of_order_is_decided_in_this_method": false}, "notes_on_the_results": {"notes": ["With 1% less and more volume (steps of 0.01 in ln V), and the shape and atoms relaxed, in the same magnetic order, the pressure changes by +1.68 and −1.60 GPa, which is a bulk modulus of 164 GPa. Each 1% of volume changes a by 0.30%, b by 0.35% and c by 0.35%.", "The r²SCAN+U gap changes by +14 meV when squeezed and by −15 meV when stretched, so dE/d ln V is −1.46 eV and dE/dP is 8.9 meV per GPa.", "The gap stays direct, so the least direct gap has nearly the same slope.", "The integral of the spin density's size, which is 0.39 μB per atom, changes by −0.29% when squeezed and by +0.31% when stretched, so d ln m/d ln V is 0.30. The net moment doesn't change.", "Its elastic constants didn't settle whether the structure is mechanically stable, and these results are for it with its symmetry kept.", "The remaining notes are on the crystal's structure and ground state.", "The magnetic order is undecided, since the lowest states are too close to rank with confidence.", "The gap depends on the order: in r²SCAN+U and on the same k-points, another state, with opposed spins and no net moment, has a gap that is 0.33 eV wider."]}, "run_times": {"this_property": ["r²SCAN+U relaxation in a fixed cell, 6 runs (22 atoms, 5×5×5 k-mesh, spin-polarised): from 17 s (1 step) to 67 s (4 steps) on 16 vCPUs (Intel Xeon), summing to 4.4 min.", "r²SCAN+U single point with band energies, 3 runs (22 atoms, 5×5×5 k-mesh, bands at 72 k-points, spin-polarised): 37 to 51 s each on 16 vCPUs (Intel Xeon), summing to 2.1 min.", "Together these used 1.7 vCPU-hours."]}}